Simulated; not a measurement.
{"formula": "Ni2O(SO4)", "space_group": "I4_1/amd", "property": "relaxed structure and formation energy", "method": {"name": "r²SCAN+U (U = 2.4 eV on Ni)", "program": "dft", "known_error": "On oxides and halides with a U in our tests, it missed measured formation enthalpies by 0.03 eV per atom and volumes by 1% on average. Its competing phases and elements may have used any of our builds. Put on one zero, their energies agreed within 0.13 meV per atom in nine of ten, but about one magnetic run in fifty ended in another state."}, "notes": ["A learned potential took the relaxation's first steps, and DFT finished it. No distortion of lower symmetry was looked for, except any that an order of spins or orbitals brings, so the crystal may be unstable against one.", "The hull is built from a list of measured and predicted phases of these elements, in the same method. Most of those were relaxed by a learned potential and then loosely by DFT, which in a few left the potential's cell as it was.", "The energies of the metals with a U, and of O₂, F₂ and Cl₂, each have a shift that is fitted to measured formation enthalpies.", "A label such as O1 counts that element's sites, in the structure's order.", "The formation energy is relative to Ni's fitted energy, orthorhombic S₈ and O₂'s fitted energy.", "In our tests on oxides of divalent Mn or Ni, the gap in r²SCAN with a U was mostly too narrow, by up to 1.8 eV.", "r²SCAN+U can choose the wrong magnetic order, or give one to a crystal that really has none."], "values": {"formation_energy_eV_per_atom": -1.376, "energy_above_hull_meV_per_atom": 73, "band_gap_eV": 2.95, "gap_is_direct": false, "least_direct_gap_eV": 3.14, "density_g_per_cm3": 4.36, "volume_Å3_per_atom": 10.91, "magnetic_order": "antiferromagnetic", "kind_of_order_is_decided_in_this_method": true, "net_moment_μB_per_formula_unit": 0.0, "dimensions_of_bonding": 3, "is_polar": false, "nearest_neighbours_Å": {"S–O": 1.48, "Ni–O": 2.01}, "neighbours": {"Ni": "6 O (2 at 2.01 and 4 at 2.12 Å) [NiO₆ octahedron, angles 78 to 102°]", "S": "4 O at 1.48 Å", "O1": "4 Ni at 2.01 Å", "O2": "1 S at 1.48 Å and 2 Ni at 2.12 Å"}, "shortest_distances_of_other_pairs_Å": {"Ni–Ni": 2.71}, "lowest_mixture_of_other_formulas": [{"formula": "NiSO4", "space_group": "Cmcm", "share_of_atoms": 0.75, "formation_energy_eV_per_atom": -1.521, "structure_is_from": "the Materials Project"}, {"formula": "NiO", "space_group": "Fm-3m", "share_of_atoms": 0.25, "formation_energy_eV_per_atom": -1.234, "structure_is_from": "the Materials Project"}], "energy_above_that_mixture_meV_per_atom": 73}, "structure": {"origin_choice": 2, "cell": {"a": 5.422, "c": 11.876}, "sites": [["Ni", "8c", 0, 0, 0], ["S", "4b", 0, 0.25, 0.375], ["O", "4a", 0, 0.75, 0.125], ["O", "16h", 0, 0.0239, 0.3059]], "relaxed_in": "r²SCAN+U (U = 2.4 eV on Ni)", "before_relaxation": {"source": "a calculated one from the Alexandria database", "space_group": "I4_1/amd", "origin_choice": 2, "cell": {"a": 5.47, "c": 11.962}, "sites": [["Ni", "8c", 0, 0, 0], ["S", "4b", 0, 0.25, 0.375], ["O", "4a", 0, 0.75, 0.125], ["O", "16h", 0, 0.0245, 0.3059]]}}, "notes_on_the_results": {"notes": ["Through its 6 O, Ni shares faces with 2 Ni, and corners with 4 Ni (Ni–O–Ni 123°) and 4 S. Through its 4 O, S shares corners with 8 Ni.", "Another structure of this formula, one from OQMD in space group C2/m, lies 5 meV per atom below the crystal, which counts as a tie, and its volume is about 11% larger.", "Occupations of the d shells' natural orbitals, out of 1 for each spin, with U = 2.4 eV on Ni: Ni, majority 1.00 × 3, 0.99 × 2 and minority 1.00 × 2, 0.99, 0.18, 0.08.", "The band gap is indirect, from Γ to the zone-boundary point k = (0.5, 0.5, 0.5). The least direct gap lies at a point near k = (0.34, 0.24, 0). Here k is in the reciprocal axes of the conventional cell."]}, "run_times": {"relaxation_and_ground_state": ["The learned potential PET-OMat, first guess at the structure, which DFT may not use (16 atoms): 9 s on 4 vCPUs (AMD EPYC).", "r²SCAN+U single point, 12 runs: from 7 s (16 atoms, 75 k-points, light settings) to 28 s (32 atoms, 32 k-points, spin-polarised, light settings) on 4 vCPUs (AMD EPYC), summing to 3.3 min.", "r²SCAN+U single point (16 atoms, 200 k-points, spin-polarised): 11 s on 16 vCPUs (AMD EPYC).", "r²SCAN+U relaxation, 2 runs (16 atoms, spin-polarised, 5 steps): 9 s (75 k-points) and 16 s (200 k-points) on 16 vCPUs (AMD EPYC).", "r²SCAN+U single point with band energies, 3 runs (16 atoms, 200 k-points, spin-polarised): from 11 s (bands at 30 k-points) to 15 s (bands at 60 k-points) on 16 vCPUs (AMD EPYC), summing to 39 s.", "Together these used 34 vCPU-minutes."]}}